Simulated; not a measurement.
{"formula": "NaNd2IrO6", "space_group": "P2_1/c", "property": "electronic permittivity and Born charges", "method": {"name": "HSE06 perturbation theory, with the ions held, on the structure from r²SCAN, in its magnetic order and averaged over that order's domains", "program": "our DFT code", "known_error": "In our tests of HSE06 on 15 magnetic insulators, beside four in which it gave no value or didn't finish, the electronic permittivity was typically 6% from the measured one, and no crystal's mean error was much over 10%, except in two compounds of Eu, whose values were 20 and 51% too high, but no tested crystal had 4f in the core or had a moment on a 4d or 5d metal."}, "notes": ["The indices and the reflectance, at normal incidence, hold well below the gap and above the vibrations, and the polarisability is by Clausius and Mossotti's relation. A single permittivity is a mean over directions, and the single index and the reflectance follow from the mean electronic permittivity. The principal indices are listed lowest first, and the birefringence is their spread.", "Tensors have x along a and y in the plane of a and b, and a Born tensor is that of the atom at its site's listed position, with a row for each direction of the field. An element's sites are numbered in the structure's order.", "The structure's stability wasn't tested in HSE06.", "The values leave out spin–orbit coupling.", "The remaining notes are on the crystal's structure and ground state.", "Nd is calculated as trivalent, with its 4f electrons held in the core, so their moment and levels are left out. Its PAW file is pslibrary's, regenerated with an added f projector that was set by agreement with VASP.", "r²SCAN can choose the wrong magnetic order, or give one to a crystal that really has none."], "caution": "Some of these results are doubtful; see the notes after them.", "values": {"electronic_permittivity": 4.8, "refractive_index": 2.19, "principal_refractive_indices": [2.111, 2.215, 2.245], "birefringence": 0.135, "reflectance_below_the_gap": 0.139, "electronic_polarisability_Å3_per_formula_unit": 17.3, "electronic_permittivity_tensor": [[4.74, 0, 0.22], [0, 5.04, 0], [0.22, 0, 4.62]], "born_charges_e": [{"site": "Na", "mean": 1.26, "tensor": [[1.22, 0.06, -0.14], [-0.18, 1.36, 0.06], [0.17, 0.02, 1.21]]}, {"site": "Nd", "mean": 4.06, "tensor": [[4.22, 0.09, 0.33], [0.41, 4.22, 0.34], [-0.13, 0.63, 3.73]]}, {"site": "Ir", "mean": 4.81, "tensor": [[4.67, 0.81, 0.07], [1.27, 5.24, 0.27], [0.72, 0.62, 4.51]]}, {"site": "O1", "mean": -2.29, "tensor": [[-2.89, 0.16, -0.44], [0.12, -1.97, 0.21], [-0.47, 0.05, -2.01]]}, {"site": "O2", "mean": -2.5, "tensor": [[-2.01, -0.64, -0.54], [-0.58, -3.5, -0.79], [-0.49, -0.81, -1.99]]}, {"site": "O3", "mean": -2.3, "tensor": [[-2.26, 0.29, 0.69], [0.33, -2.06, 0.41], [0.64, 0.4, -2.59]]}]}, "structure": {"cell": {"a": 5.498, "b": 5.908, "c": 9.518, "beta": 123.13}, "sites": [["Na", "2a", 0, 0, 0], ["Nd", "4e", 0.2245, 0.0736, 0.7441], ["Ir", "2d", 0.5, 0, 0.5], ["O", "4e", 0.1493, 0.1753, 0.4468], ["O", "4e", 0.279, 0.722, 0.438], ["O", "4e", 0.3776, 0.0452, 0.2629]], "relaxed_in": "r²SCAN", "starting_structure": "a measured one from the Crystallography Open Database"}, "ground_state": {"method": "r²SCAN", "program": "our DFT code", "energy_above_hull_meV_per_atom": 0, "magnetic_order_without_4f_moments": "antiferromagnetic"}, "notes_on_the_results": {"notes": ["Where the gap without exact exchange is narrow or closed, as it is here, HSE06's electronic permittivity can be far off.", "The remaining notes are on the crystal's structure and ground state.", "Without a U, the gap in r²SCAN of a compound with moments on an open d shell can be several times too narrow.", "The ground state leaves out spin–orbit coupling, which is strong on Ir, and can change or remove the moments, and with them the order and any gap.", "By the formula's charges, its Ir has four 5d electrons, and in an octahedron spin–orbit coupling usually leaves such an ion with no moment (J = 0). So the real crystal may well have no moments on Ir, and no order of them. In our tests K₂OsBr₆ and Ba₂YIrO₆ kept their moments even with the coupling, though both are really non-magnetic (Warzanowski et al., doi:10.1103/PhysRevB.108.125120, 2023; and Hammerath et al., arXiv:1707.06027, 2017)."]}, "run_times": {"this_property": ["Our DFT code, HSE06 single point (40 atoms, 16 k-points, spin-polarised): 26 min on 16 vCPUs (AMD EPYC).", "Our DFT code, HSE06 DFPT permittivity and Born charges with their ground state (40 atoms, 16 k-points, spin-polarised): 2.1 h on 32 vCPUs (Intel Xeon).", "Together these used 73 vCPU-hours."]}}